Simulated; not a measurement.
{"formula": "LaAl2", "space_group": "Fd-3m", "property": "the elastic constants, and the bulk, shear and Young's moduli", "method": {"name": "small strains, starting from the crystal as relaxed in AM05", "program": "VASP 6.6.1", "run_in": "AM05", "as_run": ["VASP strained the relaxed crystal, in AM05."], "in_general": "The cell is strained slightly along each independent direction, its atoms are relaxed, and the elastic constants are read from the stresses, in the ground state's own method and magnetic order. The moduli are Hill's means for a dense polycrystal at 0 K. They say how a perfect crystal gives at first, and nothing of when it yields or breaks. Our DFT code, VASP or ABINIT gives the forces and stresses, and our own scripts fit the constants to them. Outside our DFT code they also relax the atoms, and they correct VASP's stress for its cutoff."}, "notes": ["VASP strained the relaxed crystal, in AM05."], "structure": {"origin_choice": 2, "cell": {"a": 8.048}, "sites": [["La", "8a", 0.125, 0.125, 0.125], ["Al", "16d", 0.5, 0.5, 0.5]], "relaxed_in": "AM05", "starting_structure": "a calculated one from the Materials Project"}, "values": {"bulk_modulus_in_GPa": 73, "shear_modulus_in_GPa": 50, "Young's_modulus_in_GPa": 122}, "notes_on_the_results": {"notes": ["Elastic constants in GPa (atoms relaxed under strains of about 2%): C₁₁ = 151, C₁₂ = 33.8, C₄₄ = 44.8.", "A polycrystal, by Hill's mean: bulk modulus 72.7 GPa, shear modulus 49.8 GPa, Young's modulus 122 GPa, Poisson's ratio 0.22."]}, "run_times": {"this_calculation": ["The learned potential PET-OMat, finite-difference Hessian to precondition DFT's relaxation, 2 runs (6 atoms): 8 s each on 4 vCPUs (Intel Xeon).", "VASP, AM05 relaxation in a fixed cell for the elastic constants, 2 runs (6 atoms, 12×12×12 k-mesh, 3 steps): 3.4 to 4.5 min each on 16 vCPUs (AMD EPYC).", "Together these used 2.1 vCPU-hours."]}}